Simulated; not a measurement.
{"formula": "BaScAs", "space_group": "P4/nmm", "property": "a calculation that gave no result", "of": {"calculation": "magnetocrystalline anisotropy", "settings": {"functional": "r2SCAN", "self-consistent": false}}, "method": {"name": "magnetocrystalline anisotropy, for the crystal as relaxed in r²SCAN+rVV10", "program": "dft"}, "notes": ["The remaining notes are on the crystal's structure and ground state.", "r²SCAN+rVV10 can give a metal moments that are too large, or that the real one lacks, and can choose the wrong order."], "structure": {"origin_choice": 2, "cell": {"a": 4.342, "c": 10.506}, "sites": [["Ba", "2c", 0.25, 0.25, 0.3081], ["Sc", "2a", 0.75, 0.25, 0], ["As", "2c", 0.25, 0.25, 0.8338]], "relaxed_in": "r²SCAN+rVV10", "starting_structure": "a calculated one from the Alexandria database"}, "ground_state": {"method": "r²SCAN+rVV10", "program": "dft", "energy_above_hull_meV_per_atom": 27, "magnetic_order": "ferromagnetic"}, "notes_on_the_results": {"notes": ["The anisotropy is not settled, since the spins' response to spin–orbit coupling could not be solved."]}, "run_times": {"this_calculation": ["r²SCAN single point with force-theorem magnetic anisotropy, stopped by an error (6 atoms, 216 k-points, spin-polarised): 32 s on 16 vCPUs (AMD EPYC)."]}}